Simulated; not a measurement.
{"formula": "MgS2O6F2", "space_group": "P-3", "property": "band gap under pressure", "method": {"name": "r²SCAN+rVV10, from cells of slightly less and more volume with the shape and atoms relaxed, at 0 K", "program": "dft", "known_error": "In our tests of r²SCAN on nine mostly stiff crystals without moments, the gap's dE/d ln V was on average 1.0 eV from the measured one and its dE/dP 7 meV per GPa, though a soft crystal's error per GPa can be many times that."}, "notes": ["Its molecules, chains or layers are only weakly bound to one another, so the modulus, and any slope per GPa, is rough.", "The remaining notes are on the crystal's structure and ground state.", "The gap in r²SCAN+rVV10 is typically 20 to 30% too narrow, by our tests."], "values": {"gap_slope_with_pressure_meV_per_GPa": 83.8, "gap_slope_with_log_volume_eV": -1.87, "least_direct_gap_slope_with_log_volume_eV": -3.48, "hydrostatic_bulk_modulus_GPa": 22.3}, "structure": {"cell": {"a": 5.038, "c": 6.515}, "sites": [["Mg", "1a", 0, 0, 0], ["S", "2d", "1/3", "2/3", 0.2345], ["O", "6g", 0.0851, 0.3654, 0.1827], ["F", "2d", "1/3", "2/3", 0.4734]], "relaxed_in": "r²SCAN+rVV10", "starting_structure": "a guess, made by putting other elements into another crystal's structure, and relaxing or resizing it with learned potentials"}, "ground_state": {"method": "r²SCAN+rVV10", "program": "dft", "energy_above_hull_meV_per_atom": 0, "band_gap_eV": 7.01, "magnetic_order": "none"}, "notes_on_the_results": {"notes": ["With 2% less and more volume (steps of 0.02 in ln V), and the shape and atoms relaxed, the pressure changes by +0.50 and −0.39 GPa, which is a bulk modulus of 22.3 GPa. Each 1% of volume changes a by 0.24% and c by 0.52%.", "The r²SCAN+rVV10 gap changes by +39 meV when squeezed and by −35 meV when stretched, so dE/d ln V is −1.87 eV and dE/dP is 83.8 meV per GPa.", "The least direct gap changes by +72 meV when squeezed and by −67 meV when stretched, so its dE/d ln V is −3.48 eV and its dE/dP is 156.2 meV per GPa."]}, "run_times": {"this_property": ["r²SCAN+rVV10 relaxation in a fixed cell, 7 runs (11 atoms, 288 k-points): from 6 s (1 step) to 20 s (2 steps) on 16 vCPUs, summing to 76 s.", "r²SCAN+rVV10 single point with band energies, 3 runs (11 atoms, 81 k-points, bands at 48 k-points): 8 to 9 s each on 4 vCPUs (AMD EPYC), summing to 25 s.", "Together these used 22 vCPU-minutes."]}}